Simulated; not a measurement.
{"formula": "Rh3PdSn2", "space_group": "Pmc2_1", "property": "Mössbauer parameters", "of": {"nucleus": "119Sn"}, "method": {"name": "r²SCAN", "program": "dft", "known_error": "In our tests its isomer shifts missed 27 measured ones by 0.12 mm/s on average, and its splittings were typically a quarter off, and too large for tin(II)."}, "notes": ["The parameters are for atoms at rest. Velocities are for the γ ray of 23.87 keV. The splitting has the sign of eQVzz, for the excited level's tabulated quadrupole moment Q of −132 mb (Stone, IAEA, INDC(NDS)-0833, 2021). A site's number counts its element's sites in the structure's order.", "The isomer shift is against CaSnO₃ or SnO₂, from the density at the nucleus by a straight line that is fitted to the measured shifts of 27 sites. How well it ranks similar crystals hasn't been tested.", "Spin–orbit coupling is left out, which can move the gradients at and beside Sn. In our tests it moved some heavy elements' by next to nothing, and Bi's in Bi₂Se₃ by over half."], "values": {"sites": {"Sn1": {"isomer_shift_mm_per_s": 1.44, "quadrupole_splitting_mm_per_s": -0.69, "Vzz_1e21_V_per_m2": 8.21, "asymmetry": 0.25, "Vzz_axis": "at 84° to its shortest bond (to Rh)"}, "Sn2": {"isomer_shift_mm_per_s": 1.4, "quadrupole_splitting_mm_per_s": -1.02, "Vzz_1e21_V_per_m2": 12.3, "asymmetry": 0.07, "Vzz_axis": "at 62° to its shortest bond (to Rh)"}}, "mean_isomer_shift_mm_per_s": 1.42}, "structure": {"cell": {"a": 4.297, "b": 8.004, "c": 5.571}, "sites": [["Rh", "2a", 0, 0.0277, 0], ["Rh", "2a", 0, 0.3202, 0.3592], ["Rh", "2b", 0.5, 0.1804, 0.7101], ["Pd", "2b", 0.5, 0.4733, 0.0726], ["Sn", "2a", 0, 0.3458, 0.8368], ["Sn", "2b", 0.5, 0.1463, 0.2367]], "relaxed_in": "r²SCAN", "starting_structure": "a calculated one from the Alexandria database"}, "ground_state": {"method": "r²SCAN", "program": "dft", "energy_above_hull_meV_per_atom": 0, "magnetic_order": "none"}, "notes_on_the_results": {"notes": ["By Löwdin's projections, Sn1's valence shell holds 1.30 s and 2.63 p electrons, of which the p orbital along the axis of Vzz holds 0.83 electrons, and the two across it 0.90 each on average; Sn2's valence shell holds 1.29 s and 2.61 p electrons, of which the p orbital along the axis of Vzz holds 0.80 electrons, and the two across it 0.91 each on average. These counts move charge from anions to cations, so they compare only between sites with like neighbours, and to about 0.03 electron. In our tests an imbalance of under 0.2 electron followed the gradient poorly. In a few test crystals an s electron was worth about +3.6 mm/s of shift, and a p electron −0.4."]}, "run_times": {"this_property": ["r²SCAN single point with electric field gradients, 2 runs (12 atoms): 16 s (490 k-points) and 33 s (960 k-points) on 16 vCPUs (AMD EPYC).", "r²SCAN single point (12 atoms, 490 k-points): 23 s on 16 vCPUs (AMD EPYC).", "Together these used 19 vCPU-minutes."]}}